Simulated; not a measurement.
{"formula": "LiGeBO4", "space_group": "I-4", "property": "point defect", "of": {"defect": "N on O's site"}, "method": {"name": "DD-RSH-CAM supercell at one k-point, with the atoms held where r²SCAN left them after a search in PBEsol, and corrected for its size", "program": "VASP 6.6.1, with our DFT code for the band gap and the permittivities, and pydefect 0.10.1 for the correction", "known_error": "Four deep acceptors' levels were 0.4 to 1.2 eV deeper than measured."}, "notes": ["Charges from +3 to −1 were calculated, in a supercell of 91 atoms whose images lie 10.1 Å apart. There, at one mean-value k-point, away from Γ, VASP relaxed 16 defect structures with PBEsol, and then, with r²SCAN, the best at each charge that the defect held. A relaxation stops, often at its first step in the second functional, once it is predicted to gain under 4 meV more in the first or 8 meV in the second, and that gain is counted. One that runs out of steps may have up to 50 meV left. The size correction (after Kumagai and Oba) uses a static permittivity of 6.0 to 6.9 by axis.", "The remaining notes are on the crystal's structure and ground state.", "The gap in r²SCAN is typically 20 to 30% too narrow, by our tests."], "caution": "Some of these results are doubtful; see the notes after them.", "values": {"host_band_gap_eV": 9.27, "stable_charges": [3, 2, 1, 0, -1], "further_charges_may_be_stable": true, "transition_levels": [{"charges": "+3/+2", "above_valence_band_eV": 1.78, "below_conduction_band_eV": 7.49}, {"charges": "+2/+1", "above_valence_band_eV": 2.5, "below_conduction_band_eV": 6.77}, {"charges": "+1/0", "above_valence_band_eV": 2.97, "below_conduction_band_eV": 6.3}, {"charges": "0/-1", "above_valence_band_eV": 5.45, "below_conduction_band_eV": 3.81}]}, "structure": {"cell": {"a": 4.496, "c": 6.909}, "sites": [["Li", "2a", 0, 0, 0], ["Ge", "2b", 0, 0, 0.5], ["B", "2c", 0, 0.5, 0.25], ["O", "8g", 0.1706, 0.287, 0.3679]], "relaxed_in": "r²SCAN", "starting_structure": "a measured one from the Crystallography Open Database"}, "ground_state": {"method": "r²SCAN", "program": "our DFT code", "energy_above_hull_meV_per_atom": 0, "magnetic_order": "none"}, "notes_on_the_results": {"notes": ["VASP then ran DD-RSH-CAM on five of the defect's structures and on the perfect cell, with the atoms held. Those are the states that were stable in r²SCAN or might become so, and the hybrid hasn't tested any other charge. The valence-band top is the perfect cell's highest level, moved by r²SCAN's step from its k-point to the true top, and the gap of 9.3 eV is DD-RSH-CAM's by our DFT code. DD-RSH-CAM's share of exact exchange falls from 100% at short range to 35% at long range, which is the inverse of the crystal's electronic permittivity, and is half way between at 0.3 Å.", "As the Fermi level rises through the gap, the defect's charge goes from +3 to +2, then +1, then 0, then −1. (+3/+2) lies 1.78 eV above the valence-band top and 7.49 eV below the conduction-band bottom. (+2/+1) lies 2.50 eV above the valence-band top and 6.77 eV below the conduction-band bottom. (+1/0) lies 2.97 eV above the valence-band top and 6.30 eV below the conduction-band bottom. (0/−1) lies 5.45 eV above the valence-band top and 3.81 eV below the conduction-band bottom.", "Counting from the valence-band top, the study from r²SCAN's energies, in HSE06's gap of 6.8 eV, has (+3/+2) at 0.30 eV; (+2/+1) at 0.84 eV; (+1/0) at 1.38 eV; (0/−1) at 3.53 eV. That puts (+3/+2) 6.48 eV, (+2/+1) 5.95 eV, (+1/0) 5.40 eV and (0/−1) 3.25 eV below HSE06's conduction-band bottom.", "At a charge of −1, it has 1 B at 1.46 Å, 1 Ge at 1.76 Å and 1 Li at 1.95 Å, where O had 1 B at 1.47 Å, 1 Ge at 1.76 Å and 1 Li at 1.99 Å. At a charge of 0, with one unpaired electron and 81% of the atoms' spin on one N, it has 1 B at 1.51 Å, 1 Ge at 1.83 Å and 1 Li at 1.99 Å, where O had 1 B at 1.47 Å, 1 Ge at 1.76 Å and 1 Li at 1.99 Å. At a charge of +1, it has 1 B at 1.49 Å, 1 O at 1.57 Å, 1 Ge at 1.91 Å and 1 Li at 2.04 Å, where O had 1 B at 1.47 Å, 1 Ge at 1.76 Å and 1 Li at 1.99 Å, and lies 0.5 Å off the site. At a charge of +2, with one unpaired electron and 87% of the atoms' spin on one N and one O, it has 1 O at 1.34 Å and 1 B at 1.49 Å, where O had 1 B at 1.47 Å, 1 Ge at 1.76 Å and 1 Li at 1.99 Å (of which 1 Li is now 3.76 Å away and 1 Ge is now 2.00 Å away), and lies 1.2 Å off the site. At a charge of +3, it has 1 O at 1.22 Å and 1 B at 1.54 Å, where O had 1 B at 1.47 Å, 1 Ge at 1.76 Å and 1 Li at 1.99 Å (of which 1 Li is now 3.85 Å away and 1 Ge is now 2.07 Å away), and lies 1.2 Å off the site, and one Ge atom has moved 0.9 Å away from the defect's site.", "At a charge of +3, DD-RSH-CAM leaves a force of 3.3 eV/Å, net of any in the perfect cell, on an atom, so that state might gain up to some tenths of an eV by relaxing.", "No charge more positive than +3 was calculated, though it may reach one, so a level may be missing. Only the nearest neighbours are listed, so longer bonds may be left out.", "In the study in r²SCAN, the last hole at a charge of +3 and +2 is bound hardly more deeply, if at all, than one that traps itself in the perfect crystal, which gains 1.03 eV with its self-interaction avoided. So it may belong or pass to the host, and those charges may not be stable. In our tests on nine oxides of Zn, Cd or main-group metals, DD-RSH-CAM's gap was always wider than the measured one, by 0.7 eV on average. So this gap may be too wide, and levels may lie nearer one edge or both than is given."]}, "run_times": {"this_property": ["Our DFT code, r²SCAN DFPT permittivity and Born charges with their ground state (7 atoms, 5×5×5 k-mesh, further k-points of its own for the field's response): 9 s on 4 vCPUs (AMD EPYC).", "Our DFT code, RPA@r²SCAN dielectric matrix at one q-point with its ground state (7 atoms, 2×2×2 k-mesh, 627 empty bands, 150 eV screening cutoff): 9 s on 4 vCPUs (Intel Xeon).", "Our DFT code, DD-RSH-CAM single point (7 atoms, 75 k-points): 11 s on 16 vCPUs (Intel Xeon).", "Our DFT code, DD-RSH-CAM's screened stand-in single point with band energies (7 atoms, 75 k-points, bands at 3 k-points): 12 s on 16 vCPUs (AMD EPYC).", "Our DFT code, r²SCAN single point (7 atoms, 5×5×5 k-mesh): 3 s on 4 vCPUs (AMD EPYC 9R45).", "Our DFT code, HSE06 single point with band energies (7 atoms, 75 k-points, bands at 3 k-points): 15 s on 16 vCPUs (AMD EPYC).", "Our DFT code, r²SCAN single point with band energies (7 atoms, 245 k-points, bands at 4 k-points): 6 s on 4 vCPUs (AMD EPYC).", "Our DFT code, r²SCAN DFPT Γ-point phonons, permittivity and Born charges with their ground state (7 atoms, 5×5×5 k-mesh, further k-points of its own for the field's response): 13 s on 4 vCPUs (AMD EPYC 9R45).", "pydefect, finite-size charge corrections, 21 runs: 2 s each on 4 vCPUs (Intel Xeon), summing to 42 s.", "Its runs, timed or not, include those on the perfect crystal, and the semilocal search for the defect's structures."]}}